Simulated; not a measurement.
{"formula": "RbReF6", "space_group": "R-3m", "property": "magnetic ground state among collinear orders", "method": {"name": "r²SCAN", "program": "our DFT code", "known_error": "On insulators without a U in our tests, it told rightly whether a magnet has a net moment or is an antiferromagnet in 124 of 135, missed measured ordered moments by 0.4 μB on average, and gave an order to 9 of 22 that really have none. Its competing phases and elements may have used any of our builds. Put on one zero, their energies agreed within 0.13 meV per atom in nine of ten, but about one magnetic run in fifty ended in another state."}, "notes": ["The moments are spins alone, and a site's is that within a sphere whose radius is about 0.4 of its atom's shortest bond. That holds only a third to three quarters of a 4d or 5d ion's spin.", "The values with spin–orbit coupling rest on a further run, with no atom moved and the spins started along c. All the others leave it out.", "The magnetic orders were compared without spin–orbit coupling, which is strong on Re, and can change which is lowest."], "caution": "Some of these results are doubtful; see the notes after them.", "values": {"magnetic_order": "ferromagnetic", "kind_of_order_is_decided_in_this_method": false, "net_moment_μB_per_formula_unit": 2.0, "magnetisation_T": 0.18, "site_moments_μB": {"Re": 0.91, "F": 0.06}, "with_spin_orbit": {"sizes_of_spin_moments_μB": {"Re": 0.88}, "net_spin_moment_μB_per_formula_unit": 1.93}, "without_it_on_the_same_k_points": {"sizes_of_spin_moments_μB": {"Re": 0.91}, "net_spin_moment_μB_per_formula_unit": 2.0}, "list_of_orders_from_another_structure_or_filling": [{"order": "spins opposed in all of the Re–Re pairs at 5.09 Å and none at 5.25 Å", "energy_meV_per_magnetic_atom": -0.2}, {"order": "spins opposed in half of the Re–Re pairs at 5.09 Å and none at 5.25 Å", "energy_meV_per_magnetic_atom": -0.1}, {"order": "parallel spins", "energy_meV_per_magnetic_atom": 0}, {"order": "spins opposed in all of the Re–Re pairs at 5.09 Å and all at 5.25 Å", "energy_meV_per_magnetic_atom": 0.2}]}, "structure": {"cell": {"a": 7.731, "c": 7.671}, "sites": [["Rb", "3a", 0, 0, 0], ["Re", "3b", 0, 0, 0.5], ["F", "18h", 0.1135, 0.8865, 0.6468]], "relaxed_in": "r²SCAN", "starting_structure": "a calculated one, made by putting other elements into a structure from the Materials Project or the Crystallography Open Database and relaxing it with the learned potential PET-OMat"}, "ground_state": {"method": "r²SCAN", "program": "our DFT code", "energy_above_hull_meV_per_atom": 0}, "repeats": [{"of": "relaxation and ground state", "report": ["VASP relaxed RbReF₆ again in r²SCAN, from our DFT code's structure but with its own starting spins, with VASP's own PAW files and energies of the elements. Our DFT code's values are in brackets.", "It has space group R-3m, with a = 7.736 Å (7.731 Å), c = 7.669 Å (7.671 Å), and no atom shifted by more than 0.004 Å within the cell.", "Formation energy: −2.654 eV per atom (−2.640).", "Volume: 16.56 Å³ per atom (16.55).", "Gap: 0.38 eV (0.34).", "Net moment: 2.00 μB per formula unit (2.00).", "Largest site moment: 0.93 μB (0.91).", "Magnetism: undecided, since the lowest states are too close to rank with confidence. One has opposed spins and no net moment, and the results here are for another, which is ferromagnetic, with a net moment of 2.00 μB per formula unit (μ₀M = 0.176 T). The moments within atomic spheres, whose radii are about 0.4 of each atom's shortest bond and so grow with it, are Re 0.93, F 0.06 μB.", "This is the lowest state found from 13 collinear starts. On one structure close to the final one, rougher runs with fewer k-points give the states these energies in meV per Re, by the share of Re–Re pairs that are opposed: parallel, 0; none at 5.10 Å and all at 5.24 Å, +0.2; all at 5.10 Å and all at 5.24 Å, +9.6; half at 5.10 Å and none at 5.24 Å, +33. With each relaxed and with the full k-points, the best other state lies within 0.1 meV per Re of it. In the rougher runs, an opposed order at +9.6 meV per Re has a gap in r²SCAN that is 0.18 eV wider than parallel spins'. The list leaves out further states, from +35 up.", "The written symmetry leaves electrons in a partly filled degenerate level, so strains that split it were tried too, and led to this state.", "Parallel spins gain 109 meV per Re on leaving the crystal's symmetry, under which the electrons share a degenerate level's orbitals equally. That comes from filling some of those orbitals rather than others, together with the distortion, and mostly from the filling if the atoms hardly move.", "That distortion strains the crystal by up to 1.7% and shifts atoms by up to 0.02 Å, which is averaged out in the structure above."], "run_times": {"this_calculation": ["VASP, r²SCAN single point, 14 runs: from 68 s (8 atoms, 54 k-points, spin-polarised, light settings) to 16 min (8 atoms, 5×5×5 k-mesh, spin-polarised, light settings) on 4 vCPUs, summing to 80 min.", "VASP, r²SCAN single point, 7 runs (spin-polarised): from 3.9 min (8 atoms, 160 k-points) to 8.2 min (16 atoms, 80 k-points, light settings) on 16 vCPUs, summing to 47 min.", "The learned potential PET-OMat, finite-difference Hessian to precondition DFT's relaxation, 3 runs: from 8 s (8 atoms) to 11 s (16 atoms) on 4 vCPUs (AMD EPYC), summing to 29 s.", "VASP, r²SCAN relaxation, 3 runs (spin-polarised): from 6.8 min (8 atoms, 160 k-points, 4 steps) to 24 min (16 atoms, 45 k-points, 5 steps) on 16 vCPUs (AMD EPYC), summing to 49 min.", "VASP, r²SCAN single point with band energies (8 atoms, 160 k-points, bands at 247 k-points, spin-polarised): 12 min on 16 vCPUs (AMD EPYC).", "Together these used 34 vCPU-hours."]}}], "notes_on_the_results": {"notes": ["By their coarse meshes of k-points, the list's energies can be several meV off.", "The runs in the list of orders had another structure, spin state or filling of the orbitals than the ground state, so their energies don't measure the coupling of its spins.", "The lowest orders that were compared lie within 1 meV per magnetic atom of each other, so in this method the crystal would order only below about 10 K, if at all, unless other pairs of spins couple more strongly.", "The magnetic order is undecided, since the lowest states are too close to rank with confidence. One of them has opposed spins and no net moment, and the values are for another.", "No state is clearly lower than this one, of those found from 13 collinear starts. The list's distances and energies, per Re, are from rougher runs with fewer k-points, on one structure close to the final one. With the two compared states relaxed and with the full k-points, the best other state lies 0.2 meV per Re lower. That is so slight that parallel spins are shown by convention. In the rougher runs, an opposed order at +0.2 meV per Re has a gap in r²SCAN that is 0.16 eV wider than parallel spins'. The list leaves out further states, from +0.4 up.", "Parallel spins gain 99 meV per Re on leaving the crystal's symmetry, under which the electrons share a degenerate level's orbitals equally. That comes from filling some of those orbitals rather than others, together with the distortion, and mostly from the filling if the atoms hardly move.", "A distortion to a lower symmetry strains the crystal by up to 2.0% and shifts atoms by up to 0.02 Å, which is averaged out in the structure that is given.", "Without a U, the gap in r²SCAN of a compound with moments on an open d shell can be several times too narrow."]}}